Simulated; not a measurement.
{"formula": "MoFeAs", "space_group": "Pnma", "property": "relaxed structure and formation energy", "method": {"name": "r²SCAN", "program": "dft", "known_error": "On magnetic metals in our tests, it missed measured formation enthalpies by 0.08 eV per atom and volumes by 2% on average. Its competing phases and elements may have used any of our builds. Put on one zero, their energies agreed within 0.13 meV per atom in nine of ten, but about one magnetic run in fifty ended in another state."}, "notes": ["A learned potential took the relaxation's first steps, and DFT finished it. No distortion of lower symmetry was looked for, except any that an order of spins or orbitals brings, so the crystal may be unstable against one.", "The hull is built from a list of measured and predicted phases of these elements, in the same method. Most of those were relaxed by a learned potential and then loosely by DFT, which in a few left the potential's cell as it was.", "In our tests the cohesive energies of 22 transition metals missed by 0.4 eV per atom on average, and a compound carries its elements' errors in proportion.", "The states at the Fermi level are averaged over about 0.1 eV.", "The formation energy is relative to bcc Mo, ferromagnetic bcc Fe and black As (not its usual form).", "Our list of phases has no other structure of this formula, so none was compared.", "r²SCAN puts the magnetic metals Cr, Fe and Co too low in energy beside many of their compounds, so one that has been made can seem unstable, most of all where that element is among its competing phases. In our tests, the formation energies of CoSb, Co₂P, Zr₂Co, HfCo₂, FeGe, FeSi and Cr₃Si lay about 0.1 to 0.2 eV per atom above measured ones, but those of Pt's alloys with Cr or Fe (CrPt₃, FePt, FePt₃ and Fe₃Pt) lay about as far below.", "r²SCAN can give a metal moments that are too large, or that the real one lacks, and can choose the wrong order."], "structure": {"cell": {"a": 6.019, "b": 3.913, "c": 6.92}, "sites": [["Mo", "4c", 0.0158, 0.25, 0.1864], ["Fe", "4c", 0.1399, 0.25, 0.5617], ["As", "4c", 0.2606, 0.25, 0.8847]], "relaxed_in": "r²SCAN", "before_relaxation": {"source": "a calculated one from the Alexandria database", "space_group": "Pnma", "cell": {"a": 6.023, "b": 3.872, "c": 6.935}, "sites": [["Mo", "4c", 0.0257, 0.25, 0.1785], ["Fe", "4c", 0.1415, 0.25, 0.5591], ["As", "4c", 0.2643, 0.25, 0.8787]]}}, "values": {"formation_energy_eV_per_atom": -0.013, "energy_above_hull_meV_per_atom": 197, "cohesive_energy_eV_per_atom": 4.4, "band_gap_eV": 0.0, "states_at_fermi_level_per_eV_per_atom": 0.51, "unenhanced_sommerfeld_coefficient_mJ_per_K2_per_mol_of_atoms": 1.21, "density_g_per_cm3": 9.24, "volume_Å3_per_atom": 13.58, "magnetic_order": "antiferromagnetic", "kind_of_order_is_decided_in_this_method": true, "net_moment_μB_per_formula_unit": 0.0, "dimensions_of_bonding": 3, "is_polar": false, "nearest_neighbours_Å": {"Fe–As": 2.31, "Mo–As": 2.56}, "neighbours": {"Mo": "5 As (1 at 2.56, 2 at 2.61 and 2 at 2.74 Å), 6 Fe at 2.70 to 2.98 Å and 4 Mo (2 at 3.14 and 2 at 3.24 Å) [1 more As at 3.34 Å]", "Fe": "4 As (1 at 2.31, 1 at 2.35 and 2 at 2.38 Å), 6 Mo at 2.70 to 2.98 Å and 2 Fe at 2.72 Å [FeAs₄ tetrahedron, angles 99 to 114°]", "As": "4 Fe (1 at 2.31, 1 at 2.35 and 2 at 2.38 Å) and 5 Mo (1 at 2.56, 2 at 2.61 and 2 at 2.74 Å)"}, "lowest_mixture_of_other_formulas": [{"formula": "Mo5As4", "space_group": "I4/m", "share_of_atoms": 0.49, "formation_energy_eV_per_atom": -0.315, "structure_is_from": "the Materials Project"}, {"formula": "Fe14As", "space_group": "P-1", "share_of_atoms": 0.357, "formation_energy_eV_per_atom": -0.029, "structure_is_from": "our own calculations"}, {"formula": "Mo2As3", "space_group": "C2/m", "share_of_atoms": 0.153, "formation_energy_eV_per_atom": -0.299, "structure_is_from": "the Materials Project"}], "energy_above_that_mixture_meV_per_atom": 197}, "notes_on_the_results": {"notes": ["Through its 5 As, Mo shares edges with 6 Mo and 6 Fe, and corners with 8 Mo (Mo–As–Mo 134 to 139°) and 8 Fe. Through its 4 As, Fe shares edges with 6 Mo and 2 Fe, and corners with 8 Mo and 8 Fe (Fe–As–Fe 110 to 124°).", "The relaxed crystal is itself among the listed phases, one built by analogy with a form of MoFeP."]}, "run_times": {"relaxation_and_ground_state": ["The learned potential PET-OMat, first guess at the structure, which DFT may not use (12 atoms): 11 s on 4 vCPUs (AMD EPYC).", "r²SCAN single point, 2 runs (12 atoms): 13 s (280 k-points, light settings) and 17 s (60 k-points, spin-polarised) on 4 vCPUs (Intel Xeon).", "r²SCAN single point, 76 runs (spin-polarised): from 5 s to 3.2 min (both of those: 12 atoms, 280 k-points, light settings) on 16 vCPUs, summing to 56 min.", "r²SCAN relaxation, 12 runs (spin-polarised): from 24 s (12 atoms, 240 k-points, 8 steps) to 3.2 min (24 atoms, 120 k-points, 11 steps) on 16 vCPUs, summing to 14 min.", "r²SCAN single point, 3 runs (12 atoms, spin-polarised, light settings): from 71 s (280 k-points) to 3.2 min (320 k-points) on 16 vCPUs, summing to 7.3 min.", "r²SCAN single point with band energies (12 atoms, 600 k-points, bands at 246 k-points, spin-polarised): 97 s on 16 vCPUs (Intel Xeon).", "Together these used 21 vCPU-hours."]}}